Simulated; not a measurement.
{"formula": "Nb5Zn", "space_group": "Cmmm", "property": "relaxed structure and formation energy", "method": {"name": "r²SCAN", "program": "dft", "known_error": "On alloys and other crystals with few anions or none in our tests, it missed measured formation enthalpies by 0.05 eV per atom and volumes by 1.5% on average. Its competing phases and elements may have used any of our builds. Put on one zero, their energies agreed within 0.13 meV per atom in nine of ten, but about one magnetic run in fifty ended in another state."}, "notes": ["A learned potential took the relaxation's first steps, and DFT finished it. No distortion of lower symmetry was looked for, except any that an order of spins or orbitals brings, so the crystal may be unstable against one.", "The hull is built from a list of measured and predicted phases of these elements, in the same method. Most of those were relaxed by a learned potential and then loosely by DFT, which in a few left the potential's cell as it was.", "In our tests the cohesive energies of 22 transition metals missed by 0.4 eV per atom on average, and a compound carries its elements' errors in proportion.", "The states at the Fermi level are averaged over about 0.1 eV.", "A label such as Nb1 counts that element's sites, in the structure's order.", "The formation energy is relative to bcc Nb and hcp Zn."], "values": {"formation_energy_eV_per_atom": -0.011, "energy_above_hull_meV_per_atom": 52, "cohesive_energy_eV_per_atom": 5.62, "band_gap_eV": 0.0, "states_at_fermi_level_per_eV_per_atom": 0.98, "unenhanced_sommerfeld_coefficient_mJ_per_K2_per_mol_of_atoms": 2.31, "density_g_per_cm3": 8.45, "volume_Å3_per_atom": 17.35, "magnetic_order": "none", "dimensions_of_bonding": 3, "is_polar": false, "nearest_neighbours_Å": {"Nb–Nb": 2.76, "Nb–Zn": 2.83}, "neighbours": {"Nb1": "10 Nb (4 at 2.76, 4 at 3.19 and 2 at 3.43 Å) and 4 Zn at 2.83 Å", "Nb2": "12 Nb at 2.83 to 3.43 Å and 2 Zn at 2.84 Å", "Nb3": "12 Nb (8 at 2.76 to 2.88 and 4 at 3.30 to 3.43 Å) and 2 Zn at 3.12 Å", "Zn": "12 Nb (4 at 2.83, 4 at 2.84 and 4 at 3.12 Å)"}, "shortest_distances_of_other_pairs_Å": {"Zn–Zn": 3.43}, "lowest_mixture_of_other_formulas": [{"formula": "Nb", "share_of_atoms": 0.691}, {"formula": "Nb6Zn7", "space_group": "R-3m", "share_of_atoms": 0.309, "formation_energy_eV_per_atom": -0.204, "structure_is_from": "the Materials Project"}], "energy_above_that_mixture_meV_per_atom": 52}, "structure": {"cell": {"a": 4.497, "b": 13.507, "c": 3.428}, "sites": [["Nb", "2a", 0, 0, 0], ["Nb", "4i", 0, 0.3322, 0], ["Nb", "4j", 0, 0.1606, 0.5], ["Zn", "2c", 0.5, 0, 0.5]], "relaxed_in": "r²SCAN", "before_relaxation": {"source": "a calculated one from the Alexandria database", "space_group": "Cmmm", "cell": {"a": 4.527, "b": 13.666, "c": 3.43}, "sites": [["Nb", "2a", 0, 0, 0], ["Nb", "4i", 0, 0.3323, 0], ["Nb", "4j", 0, 0.1612, 0.5], ["Zn", "2c", 0.5, 0, 0.5]]}}, "notes_on_the_results": {"notes": ["Another structure of this formula, one from Alexandria in space group P4/mmm, lies 20 meV per atom below the crystal. That structure has a formation energy of −0.032 eV per atom and 17.3 Å³ per atom, and is listed with 6 atoms in its primitive cell. On its own mesh of k-points, that structure's gap is zero in r²SCAN.", "No lower state came from starting with parallel or opposed spins."]}, "run_times": {"relaxation_and_ground_state": ["The learned potential PET-MAD, first guess at the structure, which DFT may not use (6 atoms): 18 s on 4 vCPUs (AMD EPYC).", "r²SCAN single point, 11 runs (6 atoms): from 6 s (105 k-points, spin-polarised) to 14 s (320 k-points, spin-polarised, light settings) on 4 vCPUs, summing to 1.9 min.", "r²SCAN relaxation (6 atoms, 384 k-points, 5 steps): 15 s on 4 vCPUs (Intel Xeon).", "r²SCAN relaxation (6 atoms, 864 k-points, 5 steps): 8 s on 16 vCPUs (AMD EPYC).", "r²SCAN single point with band energies (6 atoms, 384 k-points, bands at 358 k-points): 9 s on 16 vCPUs (Intel Xeon).", "Together these used 14 vCPU-minutes."]}}